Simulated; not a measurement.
{"formula": "SrEuBr2F2", "space_group": "P4mm", "property": "Mössbauer parameters", "of": {"nucleus": "151Eu"}, "method": {"name": "r²SCAN+rVV10", "program": "dft", "known_error": "In our tests its isomer shifts missed 26 measured ones by 1.3 mm/s on average, of a range of 14."}, "notes": ["The parameters are for atoms at rest. Velocities are for the γ ray of 21.54 keV. The coupling is eQVzz, for the ground level's tabulated quadrupole moment Q of +903 mb (Stone, IAEA, INDC(NDS)-0833, 2021).", "The isomer shift is against EuF₃, from the density at the nucleus by a straight line that is fitted to the measured shifts of 26 sites. It spreads the shifts of Eu(II) about half as widely again as they are measured. For Eu(III) it has held only in oxides and a fluoride. Beside Cl and Br, r²SCAN left that ion partly divalent, and its shift 4 mm/s too low. We haven't compared this nucleus's calculated couplings with measured ones.", "Spin–orbit coupling is left out, which can move the gradients at and beside Eu. In our tests it moved some heavy elements' by next to nothing, and Bi's in Bi₂Se₃ by over half.", "The gradients are those of the magnetic state, whose order, uneven filling of the orbitals or slight distortion can give a site a gradient or an asymmetry that the structure's symmetry forbids.", "The line was fitted to shifts from −13.6 to +0.8 mm/s, so one outside that range may be further off.", "The remaining notes are on the crystal's structure and ground state.", "r²SCAN can make the volume of a compound of divalent Eu 5% too small.", "r²SCAN puts europium's filled 4f states too high, so the real gap may be much wider than r²SCAN's.", "r²SCAN+rVV10 can choose the wrong magnetic order, or give one to a crystal that really has none."], "caution": "The crystal's structure or ground state is in some doubt; see the notes after the results.", "structure": {"cell": {"a": 4.182, "c": 7.281}, "sites": [["Sr", "1a", 0, 0, 0], ["Eu", "1b", 0.5, 0.5, 0.3761], ["Br", "1a", 0, 0, 0.5352], ["Br", "1b", 0.5, 0.5, 0.8314], ["F", "2c", 0.5, 0, 0.1858]], "relaxed_in": "r²SCAN+rVV10", "starting_structure": "a calculated one, made by putting other elements into a structure from the Materials Project or the Crystallography Open Database and relaxing it with the learned potential PET-OMat"}, "values": {"sites": {"Eu": {"isomer_shift_mm_per_s": -14.5, "quadrupole_coupling_mm_per_s": 6.25, "Vzz_1e21_V_per_m2": 4.97, "asymmetry": 0, "Vzz_axis": "along c"}}}, "ground_state": {"method": "r²SCAN+rVV10", "program": "dft", "energy_above_hull_meV_per_atom": 0, "magnetic_order": "ferromagnetic", "kind_of_order_is_decided_in_this_method": false}, "notes_on_the_results": {"notes": ["No hyperfine field is given, since in our tests at Eu and Gd its contact part was 3 to 8 times the whole measured field.", "The remaining notes are on the crystal's structure and ground state.", "The crystal's relaxation moved far from the starting structure.", "The crystal's strongest bonds, judged by their lengths, formed layers before its relaxation, and now form a three-dimensional network.", "The magnetic order is undecided, since the lowest states are too close to rank with confidence.", "The gap depends on the order: in r²SCAN+rVV10 and on the same k-points, another state, with opposed spins and no net moment, has a gap that is 0.12 eV wider."]}, "run_times": {"this_property": ["r²SCAN+rVV10 single point with electric field gradients (6 atoms, 300 k-points, spin-polarised): 76 s on 4 vCPUs (Intel Xeon)."]}}